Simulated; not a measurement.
{"formula": "La3AlGe", "space_group": "Fmmm", "property": "electric field gradients and quadrupole couplings", "method": {"name": "r²SCAN", "program": "dft", "known_error": "In our tests on 74 crystals, 83 quadrupole couplings of various elements lay typically 10% from the measured ones, and within 25% four times in five, though small ones can be far off."}, "notes": ["The gradients are for atoms at rest. Vzz is the tensor's principal value of largest size. A coupling is the size of eQVzz/h, for the isotope's tabulated quadrupole moment Q (Stone, IAEA, INDC(NDS)-0833, 2021). A site's number counts its element's sites in the structure's order."], "caution": "Some of these results are doubtful; see the notes after them.", "values": {"sites": {"La1": {"Vzz_1e21_V_per_m2": -14.5, "asymmetry": 0.22, "isotope": "139La", "quadrupole_coupling_size_MHz": 72.2, "highest_NQR_line_MHz": 15.4}, "La2": {"Vzz_1e21_V_per_m2": -18.1, "asymmetry": 0.09, "isotope": "139La", "quadrupole_coupling_size_MHz": 90.3, "highest_NQR_line_MHz": 19.3}, "Al": {"Vzz_1e21_V_per_m2": -0.31, "asymmetry": 0.05, "Vzz_axis": "along c", "isotope": "27Al", "quadrupole_coupling_size_MHz": 1.09, "highest_NQR_line_MHz": 0.325}, "Ge": {"Vzz_1e21_V_per_m2": 8.89, "asymmetry": 0.17, "isotope": "73Ge", "quadrupole_coupling_size_MHz": 42.1, "highest_NQR_line_MHz": 7.0}}}, "structure": {"cell": {"a": 7.276, "b": 9.444, "c": 16.678}, "sites": [["La", "8i", 0, 0, 0.1903], ["La", "16m", 0, 0.1954, 0.4051], ["Al", "8g", 0.1812, 0, 0], ["Ge", "8f", 0.25, 0.25, 0.25]], "relaxed_in": "r²SCAN", "starting_structure": "a calculated one from the Alexandria database"}, "ground_state": {"method": "r²SCAN", "program": "dft", "energy_above_hull_meV_per_atom": 44, "magnetic_order": "none"}, "notes_on_the_results": {"notes": ["By Löwdin's projections, Al's p orbital along the axis of Vzz holds 0.82 electrons, and the two across it 0.76 each on average. These counts move charge from anions to cations, so they compare only between sites with like neighbours, and to about 0.03 electron. In our tests an imbalance of under 0.2 electron followed the gradient poorly.", "At La1, La2 and Ge, a coarser mesh of k-points may change the gradient by up to a quarter, or by 0.04 × 10²¹ V/m² where it is small."]}, "run_times": {"this_property": ["r²SCAN single point with electric field gradients, 2 runs (10 atoms): 14 s (720 k-points) and 22 s (1,440 k-points) on 16 vCPUs (AMD EPYC).", "r²SCAN single point (10 atoms, 320 k-points): 26 s on 4 vCPUs (AMD EPYC).", "Together these used 11 vCPU-minutes."]}}